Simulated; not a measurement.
{"formula": "Ge4As2Te7", "space_group": "R-3m", "property": "pair of antisites", "of": {"defect": "two of As, Ge and Te on each other's sites", "charge": 0}, "method": {"name": "r²SCAN+rVV10 supercell, relaxed in a fixed cell", "program": "dft", "known_error": "It wasn't checked against measurement; in seven tests a larger cell changed it by up to 0.34 eV, and may change it by more where the two atoms aren't neighbours or leave their sites."}, "notes": ["Only the neutral defect was calculated, though in a crystal with a gap a charged one may cost less.", "An element's sites are numbered in the order in which the structure lists them.", "The values leave out spin–orbit coupling.", "The remaining notes are on the crystal's structure and ground state.", "With spin–orbit coupling a gap in r²SCAN+rVV10 is usually too narrow, so it needn't be nearer the real one than the gap without."], "caution": "The crystal's structure or ground state is in some doubt; see the notes after the results.", "structure": {"cell": {"a": 4.141, "c": 71.052}, "sites": [["Ge", "6c", 0, 0, 0.0737], ["Ge", "6c", 0, 0, 0.3088], ["As", "6c", 0, 0, 0.4569], ["Te", "3a", 0, 0, 0], ["Te", "6c", 0, 0, 0.145], ["Te", "6c", 0, 0, 0.2358], ["Te", "6c", 0, 0, 0.3822]], "relaxed_in": "r²SCAN+rVV10", "starting_structure": "a calculated one from the Materials Project"}, "values": {"energy_to_exchange_two_nearby_atoms_eV": null}, "ground_state": {"method": "r²SCAN+rVV10", "program": "dft", "energy_above_hull_meV_per_atom": 38, "magnetic_order": "none"}, "notes_on_the_results": {"notes": ["Its energy isn't settled. The crystal itself has a lower form, into which the defect lets it relax. With both atoms back on their own sites, the supercell of 91 atoms relaxes to 7 meV per atom under the crystal, or 0.59 eV in all. There As has moved furthest, by 0.26 Å, and to within 0.1 Å the space group is Cm. In a supercell of 91 atoms that repeats every 11.0 Å, the calculation gave −0.01 eV for the exchange of As–Ge2 (7.43 Å). The swap is set against the supercell relaxed without it, which lies 0.59 eV under the undistorted crystal. A lone swap's energy in this crystal may be very different, so nothing here counts as a value. A learned potential (PET-OMat) gave DFT its first guess.", "The remaining notes are on the crystal's structure and ground state.", "In r²SCAN+rVV10, a gap as narrow as this crystal's is often half the real one, or less."]}, "run_times": {"this_property": ["The learned potential PET-OMat, relaxations of a supercell with an antisite pair (91 atoms, 12 defect positions): 70 s on 16 vCPUs (AMD EPYC).", "r²SCAN+rVV10 relaxation in a fixed cell, 6 runs (91 atoms, 9 k-points): from 4.0 min (7 steps) to 7.1 min (11 steps) on 16 vCPUs (AMD EPYC), summing to 37 min.", "r²SCAN+rVV10 single point, 15 runs: from 15 s (13 atoms, 63 k-points) to 4.0 min (91 atoms, 24 k-points) on 16 vCPUs (AMD EPYC), summing to 48 min.", "Together these used 23 vCPU-hours.", "Its runs, timed or not, include those on the perfect crystal."]}}